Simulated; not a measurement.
{"formula": "MoCrAs3", "space_group": "C2/m", "property": "electric field gradients and quadrupole couplings", "method": {"name": "r²SCAN", "program": "dft", "known_error": "In our tests on 74 crystals, none a known magnet or with a U, 83 quadrupole couplings lay typically 10% from the measured ones, but small ones can be far off, and in four salts with nearly degenerate d orbitals Fe's Mössbauer splittings were mostly 1.6 to 3 times too large."}, "notes": ["The gradients are for atoms at rest. Vzz is the tensor's principal value of largest size. A coupling is the size of eQVzz/h, for the isotope's tabulated quadrupole moment Q (Stone, IAEA, INDC(NDS)-0833, 2021). A site's number counts its element's sites in the structure's order.", "The gradients are those of the magnetic state, whose order, uneven filling of the orbitals or slight distortion can give a site a gradient or an asymmetry that the structure's symmetry forbids. Where it makes a site's atoms differ, the largest is given. An NQR line leaves out the hyperfine field of that order, which would split it.", "The remaining notes are on the crystal's structure and ground state.", "r²SCAN puts the magnetic metals Cr, Fe and Co too low in energy beside many of their compounds, so one that has been made can seem unstable, most of all where that element is among its competing phases.", "r²SCAN can give a metal moments that are too large, or that the real one lacks, and can choose the wrong order."], "caution": "Some of these results are doubtful; see the notes after them.", "structure": {"cell": {"a": 13.286, "b": 3.269, "c": 9.752, "beta": 126.29}, "sites": [["Mo", "4i", 0.1463, 0, 0.3661], ["Cr", "4i", 0.2491, 0, 0.1396], ["As", "4i", 0.0968, 0, 0.8253], ["As", "4i", 0.3762, 0, 0.4572], ["As", "4i", 0.3944, 0, 0.8683]], "relaxed_in": "r²SCAN", "starting_structure": "a calculated one, made by putting other elements into a structure from the Materials Project or the Crystallography Open Database and relaxing it with the learned potential PET-OMat"}, "values": {"sites": {"Mo": {"Vzz_1e21_V_per_m2": 5.04, "asymmetry": 0.49, "isotope": "95Mo", "quadrupole_coupling_size_MHz": 2.68, "highest_NQR_line_MHz": 0.771}, "Cr": {"Vzz_1e21_V_per_m2": -3.52, "asymmetry": 0.36, "isotope": "53Cr", "quadrupole_coupling_size_MHz": 12.8, "highest_NQR_line_MHz": 6.52}, "As1": {"Vzz_1e21_V_per_m2": -11.3, "asymmetry": 0.38, "Vzz_axis": "towards a neighbouring Mo", "isotope": "75As", "quadrupole_coupling_size_MHz": 85.1, "highest_NQR_line_MHz": 43.6}, "As2": {"Vzz_1e21_V_per_m2": -9.59, "asymmetry": 0.15, "Vzz_axis": "at 26° to its shortest bond (to Cr)", "isotope": "75As", "quadrupole_coupling_size_MHz": 72.1, "highest_NQR_line_MHz": 36.2}, "As3": {"Vzz_1e21_V_per_m2": 10.1, "asymmetry": 0.74, "Vzz_axis": "towards a neighbouring As", "isotope": "75As", "quadrupole_coupling_size_MHz": 76.3, "highest_NQR_line_MHz": 41.5}}}, "ground_state": {"method": "r²SCAN", "program": "dft", "energy_above_hull_meV_per_atom": 88, "magnetic_order": "antiferromagnetic"}, "notes_on_the_results": {"notes": ["By Löwdin's projections, As1's p orbital along the axis of Vzz holds 1.29 electrons, and the two across it 1.14 each on average; As2's p orbital along the axis of Vzz holds 1.22 electrons, and the two across it 1.10 each on average; As3's p orbital along the axis of Vzz holds 1.04 electrons, and the two across it 1.22 each on average. These counts move charge from anions to cations, so they compare only between sites with like neighbours, and to about 0.03 electron. In our tests an imbalance of under 0.2 electron followed the gradient poorly.", "At Mo and Cr, a coarser mesh of k-points may change the gradient by up to a quarter, or by 0.04 × 10²¹ V/m² where it is small.", "The remaining notes are on the crystal's structure and ground state.", "In its magnetic order, a distortion shifts atoms by up to 0.03 Å, which is averaged out in the structure that is given."]}, "run_times": {"this_property": ["r²SCAN single point with electric field gradients, 2 runs (20 atoms, spin-polarised): 77 s (280 k-points) and 4.1 min (616 k-points) on 16 vCPUs.", "r²SCAN single point (20 atoms, 324 k-points, spin-polarised): 2.2 min on 16 vCPUs (AMD EPYC).", "Together these used 2.0 vCPU-hours."]}}